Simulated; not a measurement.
{"formula": "Y3Mg3CuGaAl", "space_group": "P-6", "property": "orbital make-up of the electronic states", "method": {"name": "r²SCAN, with Löwdin's projections of the states", "program": "our DFT code", "known_error": "In our tests on 61 crystals, our DFT code and VASP agreed within 0.05 eV on a centre and 1 point on a share nine times in ten, but another choice of orbitals often changes a share by 10 to 60% of itself, and typically moves a centre by 0.1 eV, or by 0.3 for an early metal's d and 0.7 for a metal's p."}, "notes": ["Our DFT code projects the states on free atoms' orbitals, made orthogonal by Löwdin's method, and our own script averages over energy, so counts and shares are approximate.", "A shell's centre is the mean energy of the middle 80% of its filled states, over all its element's atoms, and its marks are the means around their 10% and 90% points. Its count includes its share of the bonds, so a formally empty shell has one too.", "Energies are from the Fermi level, and states are counted down to −12 eV, or −17 for Y 4d, Ga 4s, Ga 4p and Al 3p. A shell may have gaps between its marks, so its centre is a mean and needn't be a level. Weight in a distant band can pull a mark far out, and the centre too.", "Densities of states are of both spins, and are converged to about 5%, except beside narrow peaks and in dips. Those at the Fermi level are averaged over about 0.1 eV, so beside a steep edge they take in its tail.", "The rest of the states lies in shells that aren't named, such as most elements' outer s, or in no orbital, as between the atoms. Most metals' empty p shells aren't projected on, so their neighbours' counts and shares take in part of that weight.", "The d shell of Y is wide enough to take in part of the neighbours' states, so its weight in the filled states and at the Fermi level can be too high."], "values": {"filled_shells": {"Y 4d": {"electrons_per_atom": 2.3, "centre_eV": -1.41, "lower_mark_eV": -4.4, "upper_mark_eV": -0.2}, "Cu 3d": {"electrons_per_atom": 9.8, "centre_eV": -2.99, "lower_mark_eV": -3.3, "upper_mark_eV": -2.6}, "Ga 4s": {"electrons_per_atom": 1.3, "centre_eV": -6.12, "lower_mark_eV": -7.1, "upper_mark_eV": -3.5}, "Ga 4p": {"electrons_per_atom": 2.9, "centre_eV": -1.51, "lower_mark_eV": -3.6, "upper_mark_eV": -0.4}, "Al 3p": {"electrons_per_atom": 2.9, "centre_eV": -1.49, "lower_mark_eV": -3.6, "upper_mark_eV": -0.3}}, "states_at_the_fermi_level_per_eV_per_atom": 0.4, "mean_states_per_eV_per_atom_in_ranges_from_the_fermi_level": {"−1.5 to 0 eV": 0.7, "−0.3 to 0 eV": 0.62, "0 to 0.3 eV": 0.39, "0 to 1.5 eV": 0.51}, "shares_at_the_fermi_level_percent": {"Y 4d": 55, "Al 3p": 12, "Ga 4p": 8, "Cu 3d": 1, "the rest": 23}, "states_at_the_fermi_level_per_eV_per_atom_of_its_element": {"Y 4d": 0.67, "Cu 3d": 0.038, "Ga 4s": 0.009, "Ga 4p": 0.3, "Al 3p": 0.44}}, "structure": {"cell": {"a": 7.353, "c": 4.322}, "sites": [["Y", "3j", 0.006, 0.4158, 0], ["Mg", "3k", 0.0011, 0.7612, 0.5], ["Cu", "1a", 0, 0, 0], ["Ga", "1d", "1/3", "2/3", 0.5], ["Al", "1f", "2/3", "1/3", 0.5]], "relaxed_in": "r²SCAN", "starting_structure": "a calculated one from the Open Quantum Materials Database"}, "ground_state": {"method": "r²SCAN", "program": "our DFT code", "energy_above_hull_meV_per_atom": 0, "magnetic_order": "none"}, "notes_on_the_results": {"notes": ["Within 1.5 eV of the Fermi level the density of states, per eV and atom and averaged over about 0.1 eV, is highest (1.20) at −0.50 eV. It stays above half of that from −0.83 to −0.12 eV. Within 1.5 eV of the Fermi level it is lowest (0.29) at +0.50 eV."]}, "run_times": {"this_property": ["Our DFT code, r²SCAN single point with density of states (9 atoms, 288 k-points, 1,815-point k-mesh for the density of states): 23 s on 16 vCPUs (AMD EPYC)."]}}